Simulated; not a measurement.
{"formula": "Ba2Cu2HfSe5", "space_group": "C2/m", "property": "Bader charges", "method": {"name": "r²SCAN+rVV10, with Bader's analysis of the density", "program": "our DFT code", "known_error": "In our tests on over 100 crystals, our DFT code's and VASP's mean charges of an element differed by 0.01 e in the median, and by about 0.3 e at most, in perchlorates, where our DFT code's match a calculation with all the electrons."}, "notes": ["Sites are numbered by element in the order of the structure's list, and are given only where an element's atoms differ by 0.05 e or more.", "A Bader charge is not an oxidation state: in a salt it's usually smaller, and in an alloy it also counts how the atoms share the space.", "Our own script averages the atoms' charges, and gives any maximum of the density on a bond between two like atoms of a non-metal or metalloid to those atoms.", "The values leave out spin–orbit coupling.", "The remaining notes are on the crystal's structure and ground state.", "r²SCAN+rVV10 puts Cu's and Ag's filled d levels too high, so such a compound's gap is typically 0.6 to 1.1 eV too narrow, and can close."], "values": {"mean_charges_e": {"Ba": 1.43, "Cu": 0.36, "Hf": 2.08, "Se": -1.13}, "charges_of_unlike_sites_e": {"Se1": -1.16, "Se2": -1.09, "Se3": -1.16}, "mean_basin_volumes_Å3": {"Ba": 26.1, "Cu": 13.9, "Hf": 13.8, "Se": 30.4}}, "structure": {"cell": {"a": 14.04, "b": 4.093, "c": 9.504, "beta": 115.76}, "sites": [["Ba", "4i", 0.1759, 0, 0.7024], ["Cu", "4i", 0.4499, 0, 0.7147], ["Hf", "2a", 0, 0, 0], ["Se", "2d", 0, 0.5, 0.5], ["Se", "4i", 0.1454, 0, 0.2996], ["Se", "4i", 0.3864, 0, 0.0511]], "relaxed_in": "r²SCAN+rVV10", "starting_structure": "a calculated one, made by putting other elements into a structure from the Materials Project or the Crystallography Open Database and relaxing it with the learned potential PET-OMat"}, "ground_state": {"method": "r²SCAN+rVV10", "program": "our DFT code", "energy_above_hull_meV_per_atom": 0, "magnetic_order": "none"}, "run_times": {"this_property": ["Our DFT code, r²SCAN+rVV10 single point with Bader charges (10 atoms, 189 k-points): 15 s on 16 vCPUs (AMD EPYC)."]}}